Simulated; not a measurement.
{"series": "Ions by the loss of F from MF3(NHMe2), in the gas", "what_changes": "the central atom, M", "about": "These values are gathered from the members' own records, and the series may have further members that aren't given here. A pair of members is compared in the methods that have both. The methods disagree on it if two put it in opposite orders, each by more than any stated margin, and it's otherwise too close to tell if one is within that margin. Signs are counted likewise. A percentage is null where the mean size is within the margin. Agreement between methods doesn't show that they're right.", "quantities": [{"quantity": "the threshold at 0 K of dissociative attachment, with the electron on what is lost, in eV"}, {"quantity": "the threshold at 0 K of dissociative ionisation, in eV", "methods_and_checks": ["A threshold is the least energy that an electron has to bring for the parts at rest, with no barrier or resonance calculated, and a negative one means that the step gives out energy. Single points in PySCF, in a triple-zeta basis with diffuse functions (quadruple zeta for CCSD(T)), on ωB97X-D3(BJ) structures, with a shared spin–orbit shift and, unless the value is vertical, zero-point energy. A member may never have been made. Each ion has the lowest form that any start reached. Other isomers weren't searched for, and may lie lower. The check that follows covers only the members that are marked as within it. On 16 measured thresholds of dissociative ionisation (of halomethanes, three hydrides and three carbonyls), ωB97M-V is off by a mean of 0.25 eV (2.1%), which passes the limit of 3% that was set beforehand, as do its trends."], "members": [{"member": "e⁻ + BF3(NHMe2) → BF2(NHMe2)⁺ + F + 2 e⁻", "ωB97M-V": 12.26, "PBE0-D3(BJ)": 12.16, "r²SCAN-D4": 12.29, "B2GP-PLYP-D3(BJ)": 12.22, "CCSD(T)": 12.33}, {"member": "e⁻ + AlF3(NHMe2) → AlF2(NHMe2)⁺ + F + 2 e⁻", "ωB97M-V": 13.12, "PBE0-D3(BJ)": 12.99, "r²SCAN-D4": 13.16, "B2GP-PLYP-D3(BJ)": 13.11, "CCSD(T)": 13.22}, {"member": "e⁻ + GaF3(NHMe2) → GaF2(NHMe2)⁺ + F + 2 e⁻", "ωB97M-V": 12.46, "PBE0-D3(BJ)": 12.33, "r²SCAN-D4": 12.5, "B2GP-PLYP-D3(BJ)": 12.47, "CCSD(T)": 12.57}, {"member": "e⁻ + InF3(NHMe2) → InF2(NHMe2)⁺ + F + 2 e⁻", "ωB97M-V": 12.05, "PBE0-D3(BJ)": 11.89, "r²SCAN-D4": 12.06, "B2GP-PLYP-D3(BJ)": 12.03, "CCSD(T)": 12.13}], "agreement": {"margin": 0.05, "all methods": {"on_each_member's_sign": {"agree": 4, "disagree": 0}, "on_each_pair's_order": {"agree": 6, "disagree": 0}}, "PBE0-D3(BJ) against ωB97M-V": {"on_each_member's_sign": {"agree": 4, "disagree": 0}, "on_each_pair's_order": {"agree": 6, "disagree": 0}, "mean_difference": -0.13, "mean_absolute_difference_as_percent_of_the_mean_size": 1.0, "mean_absolute_difference_in_changes_between_members_as_percent_of_their_mean_size": 5.3}, "r²SCAN-D4 against ωB97M-V": {"on_each_member's_sign": {"agree": 4, "disagree": 0}, "on_each_pair's_order": {"agree": 6, "disagree": 0}, "mean_difference": 0.03, "mean_absolute_difference_as_percent_of_the_mean_size": 0.2, "mean_absolute_difference_in_changes_between_members_as_percent_of_their_mean_size": 2.9}, "B2GP-PLYP-D3(BJ) against ωB97M-V": {"on_each_member's_sign": {"agree": 4, "disagree": 0}, "on_each_pair's_order": {"agree": 6, "disagree": 0}, "mean_difference": -0.015, "mean_absolute_difference_as_percent_of_the_mean_size": 0.2, "mean_absolute_difference_in_changes_between_members_as_percent_of_their_mean_size": 4.7}, "CCSD(T) against ωB97M-V": {"on_each_member's_sign": {"agree": 4, "disagree": 0}, "on_each_pair's_order": {"agree": 6, "disagree": 0}, "mean_difference": 0.09, "mean_absolute_difference_as_percent_of_the_mean_size": 0.7, "mean_absolute_difference_in_changes_between_members_as_percent_of_their_mean_size": 4.1}}}, {"quantity": "the threshold at 0 K of dissociative attachment, with the electron on what remains, in eV"}]}